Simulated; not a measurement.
{"formula": "Rb3K3PuI8", "space_group": "R-3m", "property": "Bader charges", "method": {"name": "r²SCAN+U (U = 1 eV on Pu), with Bader's analysis of the density", "program": "our DFT code", "known_error": "In our tests on over 100 crystals, our DFT code's and VASP's mean charges of an element differed by 0.01 e in the median, and by about 0.3 e at most, in perchlorates, where our DFT code's match a calculation with all the electrons."}, "notes": ["A Bader charge is not an oxidation state: in a salt it's usually smaller, and in an alloy it also counts how the atoms share the space.", "Our own script averages the atoms' charges, and gives any maximum of the density on a bond between two like atoms of a non-metal or metalloid to those atoms.", "The values leave out spin–orbit coupling.", "The remaining notes are on the crystal's structure and ground state.", "In our tests, r²SCAN+U put plutonium's dihalides, Pu₂Cl₅ and Pu₂Br₅ 40 to 110 meV per atom below mixtures of the metal and the trihalide. That is doubtful, since a study of the phase diagram of Pu and PuCl₃ found no lower chloride (Los Alamos report LADC-5728).", "The ground state's two gaps alone don't show whether spin–orbit coupling has inverted the bands.", "With spin–orbit coupling a gap in r²SCAN+U is usually too narrow, unless the bands are inverted, so it needn't be nearer the real one than the gap without.", "r²SCAN+U can choose the wrong magnetic order, or give one to a crystal that really has none."], "caution": "The crystal's structure or ground state is in some doubt; see the notes after the results.", "values": {"mean_charges_e": {"Rb": 0.83, "K": 0.84, "Pu": 1.43, "I": -0.81}, "mean_basin_volumes_Å3": {"Rb": 31.0, "K": 23.9, "Pu": 26.9, "I": 61.2}}, "structure": {"cell": {"a": 10.108, "c": 25.462}, "sites": [["Rb", "9d", 0.5, 0, 0.5], ["K", "9e", 0.5, 0, 0], ["Pu", "3a", 0, 0, 0], ["I", "6c", 0, 0, 0.2541], ["I", "18h", 0.1541, 0.8459, 0.0734]], "relaxed_in": "r²SCAN+U (U = 1 eV on Pu)", "starting_structure": "a calculated one from the Alexandria database"}, "ground_state": {"method": "r²SCAN+U", "program": "our DFT code", "energy_above_hull_meV_per_atom": 2, "magnetic_order": "ferromagnetic", "kind_of_order_is_decided_in_this_method": false}, "notes_on_the_results": {"notes": ["The basins leave out 9% of the cell, where the density is under 0.001 electrons per bohr³.", "The remaining notes are on the crystal's structure and ground state.", "The ground state's moments on plutonium are the spins alone, without the orbital moments that spin–orbit coupling brings. The real moments on plutonium, and their order, may be quite different, or they may vanish.", "The magnetic order is undecided, since the lowest states are too close to rank with confidence. The spins lie 10.1 Å or more apart and hardly couple, so they would be paramagnetic at all but the lowest temperatures.", "An order of the f orbitals strains the crystal by up to 0.2%, which is averaged out in the structure that is given."]}, "run_times": {"this_property": ["Our DFT code, r²SCAN+U single point with Bader charges (15 atoms, 60 k-points, spin-polarised): 1.9 min on 16 vCPUs (Intel Xeon)."]}}